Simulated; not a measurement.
{"formula": "PdP3", "space_group": "Im-3", "property": "orbital make-up of the electronic states", "method": {"name": "r²SCAN, with Löwdin's projections of the states", "program": "our DFT code", "known_error": "In our tests on 61 crystals, our DFT code and VASP agreed within 0.05 eV on a centre and 1 point on a share nine times in ten, but another choice of orbitals often changes a share by 10 to 60% of itself, and typically moves a centre by 0.1 eV, or by 0.3 for an early metal's d and 0.7 for a metal's p."}, "notes": ["Our DFT code projects the states on free atoms' orbitals, made orthogonal by Löwdin's method, and our own script averages over energy, so counts and shares are approximate.", "A shell's centre is the mean energy of the middle 80% of its filled states, over all its element's atoms, and its marks are the means around their 10% and 90% points. Its count includes its share of the bonds, so a formally empty shell has one too.", "Energies are from the Fermi level, and states are counted down to −12 eV, or −17 for P 3p. A shell may have gaps between its marks, so its centre is a mean and needn't be a level. Weight in a distant band can pull a mark far out, and the centre too.", "Densities of states are of both spins, and are converged to about 5%, except beside narrow peaks and in dips. Those at the Fermi level are averaged over about 0.1 eV, so beside a steep edge they take in its tail.", "The rest of the states lies in shells that aren't named, such as most elements' outer s, or in no orbital, as between the atoms. Most metals' empty p shells aren't projected on, so their neighbours' counts and shares take in part of that weight."], "structure": {"cell": {"a": 8.181}, "sites": [["Pd", "8c", 0.25, 0.25, 0.25], ["P", "24g", 0, 0.1346, 0.3638]], "relaxed_in": "r²SCAN", "starting_structure": "a calculated one from the Materials Project"}, "values": {"filled_shells": {"Pd 4d": {"electrons_per_atom": 9.0, "centre_eV": -4.53, "lower_mark_eV": -6.7, "upper_mark_eV": -2.8}, "P 3p": {"electrons_per_atom": 3.4, "centre_eV": -4.8, "lower_mark_eV": -9.8, "upper_mark_eV": -1.6}}, "states_at_the_fermi_level_per_eV_per_atom": 0.48, "mean_states_per_eV_per_atom_in_ranges_from_the_fermi_level": {"−1.5 to 0 eV": 0.25, "−0.3 to 0 eV": 0.55, "0 to 0.3 eV": 0.29, "0 to 1.5 eV": 0.34}, "shares_at_the_fermi_level_percent": {"P 3p": 50, "Pd 4d": 29, "the rest": 21}, "states_at_the_fermi_level_per_eV_per_atom_of_its_element": {"Pd 4d": 0.55, "P 3p": 0.32}}, "ground_state": {"method": "r²SCAN", "program": "our DFT code", "energy_above_hull_meV_per_atom": 81, "magnetic_order": "none"}, "notes_on_the_results": {"notes": ["Within 1.5 eV of the Fermi level the density of states, per eV and atom and averaged over about 0.1 eV, is highest (0.55) at −0.15 eV. It stays above half of that from −0.47 to +0.18 eV. Within 1.5 eV of the Fermi level it is lowest (0.084) at −0.85 eV."]}, "run_times": {"this_property": ["Our DFT code, r²SCAN single point with density of states (16 atoms, 6×6×6 k-mesh, 12×12×12 k-mesh for the density of states): 14 s on 16 vCPUs (AMD EPYC)."]}}